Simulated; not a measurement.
{"molecule": "ScCl2(SH)", "what": "The cross section and rate for the ionisation of dichloro(sulfanyl)scandium by electrons, with its polarisability, in the gas", "formula": "HCl2SSc", "ligands": {"SH": "sulfanyl"}, "about": "Each species is calculated as one molecule in vacuum, in its lowest form found. Molecules are chosen to fill series, and some have never been made.", "series": ["The ions of MCl2(SH), in the gas", "The ions of ScCl2X, in the gas", "The ions of ScCl₃₋ₙ(SH)ₙ, in the gas"], "method": {"structure": "The lowest form found of the neutral, a singlet, from starts that the learned potential OrbMol-v2 proposed. It was relaxed in ωB97X-D3(BJ), in PySCF.", "cross_section": "The binary-encounter-Bethe (BEB) model of Kim and Rudd (Phys. Rev. A 50, 3954), a formula with no fitted constant, on the binding and kinetic energies of Hartree–Fock orbitals from PySCF 2.15.1. Those are in def2-TZVP. The level with the largest share (96%) of the orbital that ωB97X-D3(BJ)'s ion lacks is moved to ωB97M-V's vertical ionisation energy, as is any that lies above that, and the others keep Hartree–Fock's energies, which are often too deep. The rates depend strongly on those levels, so they're rougher than the peak. It's the total over all the ions that a collision gives, but leaves out excitation followed by autoionisation. Orbitals of like energies are listed together. Atoms beyond Ne have that basis uncontracted, and SBKJC core potentials, after Huo and Kim (Chem. Phys. Lett. 319, 576). Ionisation from those cores is left out.", "on_G₀W₀'s_levels": "The same sum, on ωB97X-D3(BJ)'s orbitals in that basis, with their binding energies from PySCF's G₀W₀ (density-fitted, by analytic continuation), and with no level moved. Each estimates a band of the photoelectron spectrum, without spin–orbit coupling, though beyond about 20 eV a real band often breaks up into satellites. Levels that DFT puts deeper than 40 eV only keep DFT's energies, and are marked so. A level's make-up is Löwdin's, in the free atoms' orbitals.", "dipole_and_polarisability": "ωB97M-V without its VV10 term, in PySCF, with all electrons in x2c-TZVPPall and diffuse functions. The polarisability is the electronic part alone, from the dipole in small static fields."}, "checks_against_measurements": ["On 1 measured peak cross section of a transition metal's compound, BEB on Hartree–Fock's levels is off by 0.30 Å² (2.0%), but that is too few to judge. BEB on G₀W₀'s levels is off by 9.7%.", "The rates, and the cross sections away from the peak, aren't checked.", "On 23 measured first photoelectron bands of transition metals' compounds (mostly closed shells), G₀W₀ is off by a mean of 0.25 eV (2.6%) and at most 0.7 eV, which passes the limit of 5% that was set beforehand. Their deeper levels aren't checked.", "On 16 measured polarisabilities (of hydrides, halides, three metallocenes and OsO4), ωB97M-V is off by a mean of 0.31 Å³ (3.6%), which passes the limit of 6% that was set beforehand, as do its trends. It had no case like this one, so this counts as unchecked."], "vertical_ionisation_energy_eV": {"ωB97M-V": 10.26, "PBE0-D3(BJ)": 10.19, "r²SCAN-D4": 10.17, "B2GP-PLYP-D3(BJ)": 10.21, "CCSD(T)": 10.3}, "Hartree–Fock_orbitals_[binding_eV,kinetic_eV,electrons]": [[10.7, 17.9, 2, "moved to the ionisation energy"], [11.7, 22.8, 2], [12.7, 22.9, 2], [13.0, 22.3, 6], [13.7, 27.5, 2], [14.3, 24.8, 2], [15.0, 18.7, 2], [25.9, 12.9, 2], [29.1, 15.8, 4], [46.5, 57.0, 6], [74.2, 32.6, 2]], "BEB_cross_section_Å²": {"12 eV": 0.33, "15 eV": 1.99, "20 eV": 5.48, "30 eV": 9.62, "50 eV": 12.6, "70 eV": 13.1, "100 eV": 12.5, "200 eV": 9.64, "500 eV": 5.53, "1000 eV": 3.32}, "its_peak": {"eV": 68, "Å²": 13.1}, "BEB_rate_coefficient_for_Maxwellian_electrons_m³_per_s": {"kT = 2 eV": {"value": 2.8e-16, "with_the_methods'_highest_and_lowest_ionisation_energies": [2.8e-16, 2.9e-16]}, "kT = 3 eV": {"value": 2.6e-15, "with_the_methods'_highest_and_lowest_ionisation_energies": [2.6e-15, 2.7e-15]}, "kT = 5 eV": {"value": 1.8e-14, "with_the_methods'_highest_and_lowest_ionisation_energies": [1.8e-14, 1.9e-14]}, "kT = 10 eV": {"value": 9.6e-14, "with_the_methods'_highest_and_lowest_ionisation_energies": [9.6e-14, 9.7e-14]}}, "on_G₀W₀'s_levels": {"G₀W₀_levels_[binding_eV,kinetic_eV,electrons,make-up]": [[10.4, 19.4, 2, "86% S 3p"], [11.1, 24.5, 2, "82% S 3p"], [11.9, 23.3, 2, "94% Cl 3p"], [12.3, 23.1, 6, "89% Cl 3p"], [12.7, 29.0, 2, "89% Cl 3p"], [13.3, 26.0, 2, "85% Cl 3p"], [14.2, 19.1, 2, "54% S 3p, 24% H 1s"], [22.1, 13.1, 2, "71% S 3s"], [24.4, 15.9, 4, "90% Cl 3s"], [40.7, 56.3, 6, "99% Sc 3p", "DFT's"], [63.7, 32.3, 2, "98% Sc 3s", "DFT's"]], "BEB_cross_section_Å²": {"12 eV": 0.382, "15 eV": 2.66, "20 eV": 6.39, "30 eV": 10.9, "50 eV": 14.1, "70 eV": 14.5, "100 eV": 13.8, "200 eV": 10.6, "500 eV": 6.04, "1000 eV": 3.62}, "its_peak": {"eV": 66, "Å²": 14.6}, "BEB_rate_coefficient_for_Maxwellian_electrons_m³_per_s": {"kT = 2 eV": 3.6e-16, "kT = 3 eV": 3.3e-15, "kT = 5 eV": 2.2e-14, "kT = 10 eV": 1.1e-13}, "agreement": "Its first level, at 10.35 eV, is 1% above ωB97M-V's vertical ionisation energy. Its peak is 11% above that on Hartree–Fock's levels, and its rate at kT = 3 eV is 23% above theirs."}, "in_ωB97M-V": {"dipole_moment_D": 0.6, "mean_polarisability_Å³": 12.6}, "atoms_in_ωB97X-D3(BJ)_Å": "Sc 0.000 0.000 0.000; Cl -0.830 1.488 -1.511; Cl 2.077 -0.923 -0.089; S -1.414 -0.622 1.776; H -2.369 0.188 1.284", "run_times": ["ωB97X-D3(BJ) relaxations of a neutral species, with its vibrations, and its single points in four functionals and with spin–orbit coupling, and its ions at that structure, its Hartree–Fock orbitals and its dipole in small fields, in PySCF (5 atoms): 343 s on 4 vCPUs (AMD EPYC).", "ωB97X-D3(BJ) single points of a neutral and its cation, with the neutral's Hartree–Fock orbitals and G0W0 levels, in PySCF (5 atoms): 65 s on 4 vCPUs (Intel Xeon)."]}